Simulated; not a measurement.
{"formula": "ZnMo2O4", "space_group": "P1", "property": "relaxed structure and formation energy", "method": {"name": "r²SCAN+U (U = 2.7 eV on Mo)", "program": "our DFT code", "known_error": "On oxides and halides with a U in our tests, it missed measured formation enthalpies by 0.03 eV per atom and volumes by 1% on average. Its competing phases and elements may have used any of our builds. Put on one zero, their energies agreed within 0.13 meV per atom in nine of ten, but about one magnetic run in fifty ended in another state."}, "notes": ["DFT took every step of the relaxation. No distortion of lower symmetry was looked for, except any that an order of spins or orbitals brings, so the crystal may be unstable against one.", "The hull is built from a list of measured and predicted phases of these elements, in the same method. Most of those were relaxed by a learned potential and then loosely by DFT, which in a few left the potential's cell as it was.", "The energies of the metals with a U, and of O₂, F₂ and Cl₂, each have a shift that is fitted to measured formation enthalpies.", "A label such as Zn1 counts that element's sites, in the structure's order.", "The formation energy is relative to hcp Zn, Mo's fitted energy and O₂'s fitted energy.", "In r²SCAN+U, our DFT code puts Mo₂O₃, of which our lists have no measured sample, 0.2 eV per Mo below a mixture of Mo and MoO₂, with the metal at its fitted energy. VASP, whose U acts on other orbitals, puts it 0.1 eV above. So the energy of a reaction in which trivalent Mo changes its valence is unsure by a few tenths of an eV per Mo, which can bear on the energy above the hull.", "Its gap is called direct or indirect in the zone of the magnetic cell, which is twice as large as the crystal's primitive cell and folds its bands.", "The gap in r²SCAN+U may be too narrow, but a U on Mo or W can also open a gap in a crystal that is really a metal.", "r²SCAN+U can choose the wrong magnetic order, or give one to a crystal that really has none."], "caution": "Some of these results are doubtful; see the notes after them.", "values": {"formation_energy_eV_per_atom": -1.844, "energy_above_hull_meV_per_atom": 36, "band_gap_eV": 2.49, "gap_is_direct": false, "least_direct_gap_eV": 2.59, "density_g_per_cm3": 6.4, "volume_Å3_per_atom": 11.91, "magnetic_order": "antiferromagnetic", "kind_of_order_is_decided_in_this_method": true, "net_moment_μB_per_formula_unit": 0.0, "dimensions_of_bonding": 3, "is_polar": true, "nearest_neighbours_Å": {"Zn–O": 1.86, "Mo–O": 2.09}, "neighbours": {"Zn1": "4 O at 1.91 to 2.21 Å [ZnO₄, with angles of 93 to 136°]", "Zn2, Zn4, Zn5 and Zn6": "4 O at 1.97 to 2.00 Å [ZnO₄ tetrahedron, angles 105 to 116°]", "Zn3": "6 O (4 at 1.86 to 2.11 and 2 at 2.72 to 2.78 Å)", "Mo1, Mo2, Mo3, Mo4, Mo5, Mo6, Mo8, Mo9, Mo10, Mo11 and Mo12": "6 O at 2.11 to 2.22 Å [MoO₆ octahedron, angles 77 to 100°]", "Mo7": "6 O at 2.09 to 2.27 Å [MoO₆ octahedron, angles 73 to 98°]", "O1, O2, O3, O5, O6, O7, O8, O9, O10, O11, O12, O13, O14, O16, O18, O19, O20, O21, O22, O23 and O24": "1 Zn at 1.91 to 2.11 Å and 3 Mo at 2.09 to 2.24 Å", "O4": "2 Zn at 1.86 and 2.21 Å and 2 Mo at 2.12 and 2.13 Å", "O15": "2 Zn at 1.92 and 2.72 Å and 3 Mo (1 at 2.15, 1 at 2.22 and 1 at 2.27 Å)", "O17": "4 Mo at 2.13 to 2.18 Å"}, "shortest_distances_of_other_pairs_Å": {"Mo–Mo": 2.78, "Zn–Mo": 2.93, "Zn–Zn": 2.95}, "lowest_mixture_of_other_formulas": [{"formula": "Mo2O3", "space_group": "R-3c", "share_of_atoms": 0.714, "formation_energy_eV_per_atom": -1.926, "structure_is_by_analogy": true}, {"formula": "ZnO", "space_group": "P6_3mc", "share_of_atoms": 0.286, "formation_energy_eV_per_atom": -1.71, "structure_is_from": "the Materials Project"}], "energy_above_that_mixture_meV_per_atom": 20}, "structure": {"cell": {"a": 6.098, "b": 6.139, "c": 15.323, "alpha": 85.02, "beta": 85.47, "gamma": 61.2}, "sites": [["Zn", "1a", 0, 0, 0], ["Zn", "1a", 0.0247, 0.0154, 0.2524], ["Zn", "1a", 0.2829, 0.2733, 0.9512], ["Zn", "1a", 0.3182, 0.3089, 0.5879], ["Zn", "1a", 0.3496, 0.3372, 0.3372], ["Zn", "1a", 0.6365, 0.6255, 0.6709], ["Mo", "1a", 0.0504, 0.5112, 0.126], ["Mo", "1a", 0.1091, 0.6211, 0.7955], ["Mo", "1a", 0.1271, 0.1249, 0.7965], ["Mo", "1a", 0.3378, 0.8186, 0.4632], ["Mo", "1a", 0.5264, 0.0235, 0.1269], ["Mo", "1a", 0.5312, 0.5289, 0.1303], ["Mo", "1a", 0.5863, 0.5783, 0.9488], ["Mo", "1a", 0.6256, 0.1046, 0.7973], ["Mo", "1a", 0.6986, 0.6783, 0.2946], ["Mo", "1a", 0.8297, 0.3207, 0.4617], ["Mo", "1a", 0.8336, 0.828, 0.4603], ["Mo", "1a", 0.9855, 0.969, 0.6293], ["O", "1a", 0.0165, 0.0045, 0.3827], ["O", "1a", 0.1429, 0.6636, 0.5452], ["O", "1a", 0.1533, 0.1386, 0.5397], ["O", "1a", 0.1871, 0.1774, 0.0598], ["O", "1a", 0.2448, 0.671, 0.037], ["O", "1a", 0.285, 0.8062, 0.7174], ["O", "1a", 0.3048, 0.3028, 0.7171], ["O", "1a", 0.3667, 0.3372, 0.2068], ["O", "1a", 0.3839, 0.8308, 0.2138], ["O", "1a", 0.4334, 0.4271, 0.8702], ["O", "1a", 0.4353, 0.9447, 0.8832], ["O", "1a", 0.5169, 0.5129, 0.3795], ["O", "1a", 0.5209, 0.9833, 0.3781], ["O", "1a", 0.6635, 0.6388, 0.5398], ["O", "1a", 0.669, 0.2385, 0.0394], ["O", "1a", 0.6732, 0.1302, 0.5451], ["O", "1a", 0.7193, 0.7012, 0.0522], ["O", "1a", 0.8004, 0.8049, 0.7126], ["O", "1a", 0.8113, 0.2712, 0.7142], ["O", "1a", 0.8473, 0.3733, 0.2117], ["O", "1a", 0.8662, 0.8442, 0.1999], ["O", "1a", 0.9507, 0.4314, 0.8821], ["O", "1a", 0.9544, 0.9426, 0.8735], ["O", "1a", 0.9993, 0.51, 0.3824]], "relaxed_in": "r²SCAN+U (U = 2.7 eV on Mo)", "before_relaxation": {"source": "a calculated one from the Materials Project", "space_group": "Cm", "cell": {"a": 11.104, "b": 6.324, "c": 15.439, "beta": 91.24}, "sites": [["Zn", "2a", 0, 0, 0], ["Zn", "2a", 0.0004, 0, 0.6281], ["Zn", "2a", 0.0017, 0, 0.2487], ["Zn", "2a", 0.3369, 0, 0.3317], ["Zn", "2a", 0.6651, 0, 0.6696], ["Zn", "2a", 0.666, 0, 0.9147], ["Mo", "2a", 0.1611, 0, 0.791], ["Mo", "2a", 0.3333, 0, 0.5818], ["Mo", "2a", 0.3333, 0, 0.9569], ["Mo", "2a", 0.5016, 0, 0.124], ["Mo", "2a", 0.6702, 0, 0.2909], ["Mo", "2a", 0.8377, 0, 0.4585], ["Mo", "4b", 0.0868, 0.2498, 0.458], ["Mo", "4b", 0.2513, 0.2522, 0.1237], ["Mo", "4b", 0.4149, 0.2528, 0.7897], ["O", "2a", 0.0006, 0, 0.3817], ["O", "2a", 0.1493, 0, 0.545], ["O", "2a", 0.1773, 0, 0.0416], ["O", "2a", 0.3217, 0, 0.7168], ["O", "2a", 0.3377, 0, 0.2001], ["O", "2a", 0.4881, 0, 0.8725], ["O", "2a", 0.5148, 0, 0.3748], ["O", "2a", 0.6653, 0, 0.0481], ["O", "2a", 0.6727, 0, 0.5339], ["O", "2a", 0.8254, 0, 0.2064], ["O", "2a", 0.8427, 0, 0.7062], ["O", "2a", 0.9986, 0, 0.8667], ["O", "4b", 0.0745, 0.2397, 0.7111], ["O", "4b", 0.0919, 0.2601, 0.2046], ["O", "4b", 0.2483, 0.2611, 0.3783], ["O", "4b", 0.2549, 0.2374, 0.8709], ["O", "4b", 0.4112, 0.2392, 0.044], ["O", "4b", 0.4291, 0.2562, 0.5333]]}}, "notes_on_the_results": {"notes": ["The crystal's relaxation began in space group Cm with 42 atoms in the primitive cell, and didn't keep that symmetry.", "Through its 4 O, Zn1 shares corners with 3 Zn (Zn–O–Zn 93 to 118°) and 11 Mo. Through their 4 O, Zn2 and Zn4 to Zn6 each share corners with 12 Mo. Through its 6 O, Zn3 shares a face with 1 Mo, edges with 6 Mo, and corners with 3 Zn (Zn–O–Zn 93 to 118°) and 2 Mo. Through its 6 O, each Mo shares faces with 0 to 1 Zn and 0 to 1 Mo, edges with 0 to 1 Zn and 0 to 6 Mo, and corners with 4 to 6 Zn and 0 to 10 Mo (Mo–O–Mo 128 to 149°).", "Started from a learned potential's guess instead, DFT relaxes the crystal into another form, which isn't clearly lower.", "The crystal lies 36 meV per atom above another structure of this formula, one from the Materials Project in space group Fd-3m. That structure has a formation energy of −1.880 eV per atom and 12.0 Å³ per atom, and is listed with 14 atoms in its primitive cell. On its own mesh of k-points, that structure's gap is 2.5 eV in r²SCAN+U (a full calculation may find another magnetic order, and a gap that differs by about 1 eV).", "Occupations of the d shells' natural orbitals, out of 1 for each spin, with U = 2.7 eV on Mo: Mo5, majority 0.98 × 2, 0.97, 0.30, 0.29 and minority 0.26, 0.25, 0.13, 0.12 × 2; Mo7, majority 0.98 × 2, 0.95, 0.29, 0.28 and minority 0.25, 0.23, 0.14, 0.09 × 2; Mo9, majority 0.98 × 2, 0.97, 0.30 × 2 and minority 0.26, 0.25, 0.12 × 2, 0.11; Mo10, majority 0.98, 0.97 × 2, 0.30 × 2 and minority 0.26 × 2, 0.12 × 2, 0.11. Other sites are left out.", "A U works against bonds between atoms of Mo or W, and favours moments in their place: in our tests with r²SCAN, it removed the pairs of MoO₂'s measured structure, and took the real La₂Mo₂O₇ from 9 to 67 meV per atom above the hull. This crystal has such bonds, so its energy above the hull is probably too high. Here such atoms have moments and lie near enough to bond, so those moments, the structure and any gap may be false."]}, "run_times": {"relaxation_and_ground_state": ["The learned potential PET-MAD, first guess at the structure, which DFT may not use (42 atoms): 41 s on 4 vCPUs (AMD EPYC).", "Our DFT code, r²SCAN+U single point, 2 runs (42 atoms, 24 k-points, spin-polarised): 2.6 to 9.6 min each on 16 vCPUs (AMD EPYC).", "Our DFT code, r²SCAN+U search for the lowest filling of the orbitals (42 atoms, 9 k-points, spin-polarised, light settings): 25 min on 4 vCPUs (AMD EPYC).", "Our DFT code, r²SCAN+U search for the lowest filling of the orbitals, 3 runs (spin-polarised, light settings): from 3.0 min (42 atoms, 9 k-points) to 38 min (84 atoms, 4 k-points) on 16 vCPUs (AMD EPYC), summing to 46 min.", "Our DFT code, r²SCAN+U single point, 155 runs: from 12 s (42 atoms, 24 k-points, spin-polarised, light settings) to 4.9 min (84 atoms, 36 k-points, spin-polarised) on 16 vCPUs, summing to 1.7 h.", "Our DFT code, r²SCAN+U relaxation, 23 runs (spin-polarised): from 44 s (42 atoms, 24 k-points, 3 steps) to 16 min (42 atoms, 40 k-points, 15 steps) on 16 vCPUs, summing to 74 min.", "Our DFT code, r²SCAN+U single point with band energies, 2 runs (84 atoms, 36 k-points, spin-polarised): 3.8 min (bands at 29 k-points) and 5.0 min (bands at 61 k-points) on 16 vCPUs (AMD EPYC).", "Together these used 67 vCPU-hours."]}}